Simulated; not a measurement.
{"formula": "CaAg(SeO3)2", "space_group": "C2/c", "property": "magnetic ordering temperature, exchange couplings and magnons", "method": {"name": "r²SCAN fit to collinear orders' energies, with a classical Monte Carlo", "program": "The DFT code and UppASD 6.0.2", "known_error": "Our tests had too few crystals with such spins to give its error."}, "notes": ["These values belong to the calculated collinear order, which may well not be the real one, and another order would have others.", "The couplings are from the energies of collinear orders, with the relaxed crystal held. 14 runs were made, in cells of up to 40 atoms. The k-meshes have 36 to 64 points.", "The model leaves out anisotropy, which can hold a collinear order against a small gain.", "The Curie–Weiss temperature is much rougher than an ordering temperature, and can have the wrong sign where couplings compete.", "A coupling's neighbours are the number of such pairs that an atom of its first site has, on average.", "With the same couplings, quantum spins S would have mean-field and Curie–Weiss temperatures (S + 1)/S times as large as these classical ones.", "The remaining notes are on the crystal's structure and ground state.", "r²SCAN can choose the wrong magnetic order, or give one to a crystal that really has none."], "caution": "Some of these results are doubtful; see the notes after them.", "values": {"neel_temperature_K": null, "mean_field_temperature_K": null, "curie_weiss_temperature_K": -54, "model_keeps_the_order": false, "magnon_bandwidth_meV": null, "mean_spins_with_what_they_induce_μB": {"Ag": 1.0}, "chief_couplings": [{"pair": "Ag–Ag", "distance_Å": 4.69, "neighbours": 2, "spins": "half opposed", "J_meV": -0.18}, {"pair": "Ag–Ag", "distance_Å": 4.69, "neighbours": 2, "spins": "half opposed", "J_meV": -0.07}, {"pair": "Ag–Ag", "distance_Å": 5.32, "neighbours": 2, "spins": "opposed", "J_meV": -6.79}, {"pair": "Ag–Ag", "distance_Å": 7.4, "neighbours": 2, "spins": "opposed", "J_meV": 0.01}, {"pair": "Ag–Ag", "distance_Å": 8.67, "neighbours": 4, "spins": "half opposed", "J_meV": 0.03}, {"pair": "Ag–Ag", "distance_Å": 9.11, "neighbours": 4, "spins": "parallel", "J_meV": 0.02}]}, "structure": {"cell": {"a": 7.729, "b": 5.315, "c": 14.803, "beta": 91.59}, "sites": [["Ag", "4a", 0, 0, 0], ["Ca", "4e", 0, 0.0668, 0.25], ["Se", "8f", 0.1369, 0.4994, 0.1076], ["O", "8f", 0.0324, 0.2179, 0.621], ["O", "8f", 0.038, 0.2958, 0.4035], ["O", "8f", 0.202, 0.4295, 0.2128]], "relaxed_in": "r²SCAN", "starting_structure": "a calculated one from the Open Quantum Materials Database"}, "ground_state": {"method": "r²SCAN", "program": "dft", "energy_above_hull_meV_per_atom": 64, "magnetic_order": "antiferromagnetic"}, "notes_on_the_results": {"notes": ["They are fitted to E = −Σ J e·e over pairs of unit vectors, so a positive J favours parallel spins. There are 6 couplings, out to 9.1 Å, which take in those of longer bonds. The fit has no separate term for 4 bonds within that reach, the shortest at 7.73 Å, so their couplings are either missing or taken in by others. The fit misses the energies by 0.00 meV per spin, where those energies span 14 meV per spin. Divalent silver is like divalent copper, for which KCuF₃ came out over four times too warm, and it has hardly been tested here.", "All of one atom's couplings add up to: Ag +13.6 meV. In such a sum each counts as positive where it favours this order. In the model, parallel spins lie 14 meV per spin above this order, with the structure held.", "Cooled in UppASD, the model ends in a spiral or canted state, 0.09 meV per spin below this order. That gain is 1.2% of the cooled state's energy. In that state the Ag–Ag pairs at 4.69 Å that are opposed in this order have a mean cosine of 0.00, and the Ag–Ag pairs at 4.69 Å that are parallel in this order have a mean cosine of 0.00.", "In a classical Monte Carlo (UppASD) the cooled state orders at 7.6 K, against 53 K in mean field. Since that state isn't the collinear order that was calculated, neither of its temperatures is given as a value. Its couplings of over a twentieth of the strongest join the spins only into chains. The Monte Carlo's figure then rests on what little holds the order together, and on the shape of the sample that was simulated, so it isn't given as a value. Whether and where the real crystal orders would also depend on quantum fluctuations and on the anisotropy, which is left out.", "The remaining notes are on the crystal's structure and ground state.", "Without a U, the gap in r²SCAN of a compound with moments on an open d shell can be several times too narrow."]}, "run_times": {"this_property": ["r²SCAN single point, 14 runs (spin-polarised): from 15 s (20 atoms, 64 k-points) to 39 s (40 atoms, 36 k-points) on 16 vCPUs (AMD EPYC), summing to 6.0 min.", "UppASD, classical Heisenberg Monte Carlo temperature scan with the model's ground state (4 spins and 32 couplings per cell, supercells of some thousands of spins): 33 s on 16 vCPUs (AMD EPYC).", "Together these used 1.7 vCPU-hours."]}}